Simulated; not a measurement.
{"formula": "PtInF6", "space_group": "P-1", "property": "magnetic ground state among collinear orders", "method": {"name": "r²SCAN", "program": "dft", "known_error": "On insulators without a U in our tests, it told rightly whether a magnet has a net moment or is an antiferromagnet in 124 of 135, missed measured ordered moments by 0.4 μB on average, and gave an order to 9 of 22 that really have none. Its competing phases and elements may have used one too. Put on one zero, their energies agreed within 0.13 meV per atom in nine of ten, but about one magnetic run in fifty ended in another state."}, "notes": ["The moments are spins alone, and a site's is that within a sphere whose radius is about 0.4 of its atom's shortest bond.", "A label such as F3 counts that element's sites, in the structure's order.", "The values with spin–orbit coupling rest on a further run, with no atom moved and the spins started along c. All the others leave it out.", "With spin–orbit coupling a gap in r²SCAN is usually too narrow, so it needn't be nearer the real one than the gap without.", "The magnetic orders were compared without spin–orbit coupling, which is strong on Pt, and can change which is lowest."], "caution": "Some of these results are doubtful; see the notes after them.", "values": {"magnetic_order": "antiferromagnetic", "kind_of_order_is_decided_in_this_method": true, "net_moment_μB_per_formula_unit": 0.0, "site_moments_μB": {"Pt": [0.55, -0.55], "F3": [0.1, -0.1]}, "with_spin_orbit": {"sizes_of_spin_moments_μB": {"Pt": 0.53}}, "without_it_on_the_same_k_points": {"sizes_of_spin_moments_μB": {"Pt": 0.55}}, "list_of_orders": [{"order": "the ground state's order (spins opposed in all of the Pt–Pt pairs at 5.02 Å, none at 5.11 Å and none at 5.60 Å)", "energy_meV_per_magnetic_atom": -1.0}, {"order": "spins opposed in all of the Pt–Pt pairs at 5.02 Å, all at 5.11 Å and none at 5.60 Å", "energy_meV_per_magnetic_atom": -0.9}, {"order": "spins opposed in none of the Pt–Pt pairs at 5.02 Å, none at 5.11 Å and all at 5.60 Å", "energy_meV_per_magnetic_atom": -0.9}, {"order": "spins opposed in none of the Pt–Pt pairs at 5.02 Å, all at 5.11 Å and all at 5.60 Å", "energy_meV_per_magnetic_atom": -0.8}, {"order": "parallel spins", "energy_meV_per_magnetic_atom": 0}]}, "structure": {"cell": {"a": 5.022, "b": 5.111, "c": 5.601, "alpha": 89.51, "beta": 64.25, "gamma": 62.04}, "sites": [["Pt", "1a", 0, 0, 0], ["In", "1g", 0, 0.5, 0.5], ["F", "2i", 0.1462, 0.0969, 0.2463], ["F", "2i", 0.1668, 0.2333, 0.7544], ["F", "2i", 0.4807, 0.4216, 0.2618]], "relaxed_in": "r²SCAN", "starting_structure": "a calculated one from the Alexandria database"}, "ground_state": {"method": "r²SCAN", "program": "dft", "energy_above_hull_meV_per_atom": 71}, "notes_on_the_results": {"notes": ["By their coarse meshes of k-points, the list's energies can be several meV off.", "Spins are opposed in all of the Pt–Pt pairs at 5.02 Å and in none at 5.11 Å. The spins form alternating (100) layers, 3.9 Å apart.", "This is the lowest state found from nine collinear starts. The list's distances and energies, per Pt, are from rougher runs with fewer k-points, on the structure relaxed from parallel spins. With the full k-points, and relaxed only where that promised a gain, this state lies 1.0 meV per Pt below parallel spins. Relaxing this order promised next to no gain, so its structure is the one to which the parallel start relaxed. The list leaves out further states, from −0.5 up.", "Without a U, the gap in r²SCAN of a compound with moments on an open d shell can be several times too narrow."]}}